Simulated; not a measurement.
{"formula": "LaRuIrSi2", "space_group": "I-4m2", "property": "electric field gradients and quadrupole couplings", "method": {"name": "r²SCAN", "program": "dft", "known_error": "These runs use's own PAW data, which differ from the ground state's."}, "notes": ["The gradients are for atoms at rest. Vzz is the tensor's principal value of largest size. A coupling is the size of eQVzz/h, for the isotope's tabulated quadrupole moment Q (Stone, IAEA, INDC(NDS)-0833, 2021).", "Spin–orbit coupling is left out, which can move the gradients at and beside Ir. In our tests it moved some heavy elements' by next to nothing, and Bi's in Bi₂Se₃ by over half."], "caution": "Some of these results are doubtful; see the notes after them.", "values": {"sites": {"La": {"Vzz_1e21_V_per_m2": -12.5, "asymmetry": 0.0, "isotope": "139La", "quadrupole_coupling_size_MHz": 62.4, "highest_NQR_line_MHz": 13.4}, "Ru": {"Vzz_1e21_V_per_m2": 0.7, "asymmetry": 0.0, "isotope": "101Ru", "quadrupole_coupling_size_MHz": 7.77, "highest_NQR_line_MHz": 2.33}, "Ir": {"Vzz_1e21_V_per_m2": 8.76, "asymmetry": 0.0, "Vzz_axis": "along c", "isotope": "191Ir", "quadrupole_coupling_size_MHz": 173, "highest_NQR_line_MHz": 86.4}, "Si": {"Vzz_1e21_V_per_m2": 2.5, "asymmetry": 0.31}}}, "structure": {"cell": {"a": 4.182, "c": 10.151}, "sites": [["La", "2a", 0, 0, 0], ["Ru", "2c", 0, 0.5, 0.25], ["Ir", "2d", 0, 0.5, 0.75], ["Si", "4e", 0, 0, 0.3648]], "relaxed_in": "r²SCAN", "starting_structure": "a calculated one from the Open Quantum Materials Database"}, "ground_state": {"method": "r²SCAN", "program": "dft", "energy_above_hull_meV_per_atom": 0, "magnetic_order": "none"}, "notes_on_the_results": {"notes": ["By Löwdin's projections in the DFT code, Ir's d orbitals hold 8.06 electrons, and dxy + dx²−y² − (dxz + dyz)/2 − dz² is −0.15, with z along the axis of Vzz. These counts move charge from anions to cations, so they compare only between sites with like neighbours, and to about 0.03 electron. A positive imbalance makes Vzz more positive, but uneven p orbitals, which aren't counted, often outweigh it.", "The gradient at Ir is less sure than the known error says.", "At La, Ru and Si, a coarser mesh of k-points may change the gradient by up to a quarter, or by 0.04 × 10²¹ V/m² where it is small."]}, "run_times": {"this_property": ["r²SCAN single point with electric field gradients (5 atoms, 4,608 k-points): 36 s on 4 vCPUs (Intel Xeon).", "r²SCAN single point with electric field gradients on a coarser k-mesh as a check (5 atoms, 2,025 k-points): 12 s on 4 vCPUs (AMD EPYC).", "r²SCAN single point (5 atoms, 972 k-points): 17 s on 4 vCPUs (AMD EPYC).", "Together these used 4.3 vCPU-minutes."]}}